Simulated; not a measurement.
{"formula": "AgAuF5", "space_group": "P-1", "property": "phonon spectrum", "method": {"name": "harmonic phonons by finite displacements in r²SCAN", "program": "Our DFT code for the forces and phonopy 4.13 for the interpolation, with our own scripts for the force constants and sums", "known_error": "In our tests of r²SCAN, 11 of 136 crystals with a measured structure had an imaginary mode, and in 7 crystals whose lowest mode was at 20i to 73i cm⁻¹, VASP's lay within 9 cm⁻¹ of it."}, "notes": ["The force constants are from frozen waves at 8 distinct wavevectors, on a superlattice that is at least 8 Å across.", "The LO–TO splitting is from Born charges and ε∞ found by perturbation theory in our DFT code with PBEsol+U, on the crystal as relaxed in PBEsol+U, with a U of 5 eV on Ag, so the longitudinal modes and the highest frequency are less sure than the rest.", "The optical frequencies at Γ are without the shift of the longitudinal modes.", "The zone's boundary is listed only where a wave doubles the cell.", "The dispersion's lines are in the reciprocal axes of the conventional cell, and run from Γ up to the wave that doubles the primitive cell. A point with * is interpolated, which is least sure for the lowest branches, and can make a real mode imaginary. At ζ = 0 the longitudinal modes have their shift for that direction. On a superlattice under 10 Å across, a low mode with * can be off by half or more, as one was in our test of HfVGe.", "A negative frequency is an imaginary one.", "Wavevectors q are in the reciprocal axes of the conventional cell.", "The values leave out spin–orbit coupling.", "The remaining notes are on the crystal's structure and ground state.", "The ground state leaves out spin–orbit coupling, which may narrow its gap.", "r²SCAN can choose the wrong magnetic order, or give one to a crystal that really has none."], "caution": "Some of these results are doubtful; see the notes after them.", "structure": {"cell": {"a": 4.031, "b": 4.741, "c": 5.992, "alpha": 92.99, "beta": 100.6, "gamma": 106.64}, "sites": [["Ag", "1a", 0, 0, 0], ["Au", "1g", 0, 0.5, 0.5], ["F", "1d", 0.5, 0, 0], ["F", "2i", 0.1264, 0.4066, 0.8082], ["F", "2i", 0.214, 0.2234, 0.3798]], "relaxed_in": "r²SCAN", "starting_structure": "a calculated one, made by putting other elements into a structure from the Materials Project or the Crystallography Open Database and relaxing it with the learned potential PET-OMat"}, "values": {"has_imaginary_modes": true, "most_imaginary_frequency_cm-1": -21, "most_imaginary_at": "q = (1/2, 1/2, 1/2)", "highest_frequency_cm-1": 617, "optical_frequencies_at_gamma_cm-1": [63, 91, 101, 121, 130, 175, 186, 190, 209, 221, 224, 282, 291, 524, 557, 562, 573, 579], "highest_longitudinal_frequency_at_gamma_cm-1": 617, "frequencies_at_zone_boundary_cm-1": {"q = (1/2, 1/2, 1/2)": [-21, 44, 65, 69, 85, 105, 109, 122, 141, 178, 216, 238, 242, 252, 274, 303, 449, 542, 551, 568, 586], "q = (1/2, 1/2, 0)": [15, 54, 56, 76, 77, 92, 112, 132, 151, 194, 213, 235, 244, 258, 264, 291, 449, 543, 543, 565, 581], "q = (0, 1/2, 1/2)": [23, 44, 49, 53, 63, 114, 123, 124, 146, 178, 183, 224, 233, 245, 276, 303, 541, 552, 569, 574, 593], "q = (0, 0, 1/2)": [25, 31, 41, 57, 64, 89, 107, 149, 165, 189, 209, 221, 231, 257, 258, 271, 537, 545, 563, 573, 612], "q = (0, 1/2, 0)": [25, 36, 38, 65, 76, 77, 105, 136, 160, 182, 211, 222, 228, 255, 261, 292, 541, 543, 564, 573, 593], "q = (1/2, 0, 1/2)": [27, 47, 52, 84, 96, 101, 119, 134, 150, 204, 211, 234, 243, 259, 264, 273, 449, 538, 546, 563, 581], "q = (1/2, 0, 0)": [40, 46, 53, 63, 90, 110, 120, 143, 148, 187, 204, 227, 230, 251, 284, 296, 451, 524, 559, 567, 580]}, "dispersion_cm-1": {"(ζ, 0, 0)": {"ζ = 0": [0, 0, 0, 63, 91, 101, 121, 130, 176, 186, 191, 209, 223, 224, 283, 292, 524, 557, 565, 579, 604], "ζ = 1/8*": [12, 15, 32, 84, 94, 101, 120, 128, 170, 179, 191, 208, 225, 226, 283, 292, 524, 556, 566, 579, 588], "ζ = 1/4*": [24, 30, 48, 78, 99, 119, 122, 151, 160, 166, 189, 206, 226, 230, 283, 292, 524, 542, 557, 567, 580], "ζ = 3/8*": [34, 41, 59, 64, 94, 112, 120, 147, 153, 187, 204, 213, 227, 235, 283, 293, 484, 524, 558, 567, 580], "ζ = 1/2": [40, 46, 53, 63, 90, 110, 120, 143, 148, 187, 204, 227, 230, 251, 284, 296, 451, 524, 559, 567, 580]}, "(0, ζ, 0)": {"ζ = 0": [0, 0, 0, 63, 91, 111, 122, 130, 177, 186, 198, 210, 224, 225, 283, 297, 524, 557, 572, 574, 593], "ζ = 1/8*": [8, 9, 21, 61, 88, 110, 116, 133, 171, 182, 206, 208, 223, 233, 280, 296, 525, 557, 572, 572, 594], "ζ = 1/4*": [16, 17, 40, 55, 82, 104, 110, 136, 161, 181, 209, 214, 226, 243, 273, 294, 527, 557, 567, 572, 594], "ζ = 3/8*": [23, 26, 47, 57, 74, 91, 106, 136, 159, 181, 210, 219, 229, 252, 265, 293, 533, 552, 564, 573, 594], "ζ = 1/2": [25, 36, 38, 65, 76, 77, 105, 136, 160, 182, 211, 222, 228, 255, 261, 292, 541, 543, 564, 573, 593]}, "(0, 0, ζ)": {"ζ = 0": [0, 0, 0, 63, 91, 102, 124, 130, 184, 186, 192, 211, 221, 224, 286, 293, 524, 557, 563, 573, 613], "ζ = 1/8*": [5, 11, 25, 60, 80, 105, 121, 134, 175, 191, 197, 213, 220, 228, 284, 290, 525, 555, 564, 573, 612], "ζ = 1/4*": [11, 22, 47, 52, 70, 97, 118, 142, 169, 189, 205, 216, 222, 236, 279, 281, 528, 552, 564, 573, 612], "ζ = 3/8*": [19, 32, 40, 57, 67, 88, 112, 147, 166, 189, 208, 219, 228, 246, 270, 274, 533, 548, 563, 573, 612], "ζ = 1/2": [25, 31, 41, 57, 64, 89, 107, 149, 165, 189, 209, 221, 231, 257, 258, 271, 537, 545, 563, 573, 612]}}, "density_of_states": {"bin_width_cm-1": 40, "percent_of_modes": [7, 13, 11, 11, 7, 13, 9, 5, 0, 0, 0, 1, 1, 11, 11, 0], "percent_imaginary": 0.2}, "mean_frequency_cm-1": null, "zero_point_energy_meV_per_atom": null, "vibrational_entropy_J_per_K_mol_atoms": null, "isochoric_heat_capacity_J_per_K_mol_atoms": null}, "ground_state": {"method": "r²SCAN", "program": "our DFT code", "energy_above_hull_meV_per_atom": 0, "magnetic_order": "antiferromagnetic"}, "notes_on_the_results": {"notes": ["There are imaginary modes at 1 of the 8 wavevectors that were calculated. The lowest calculated mode is 21i cm⁻¹ at q = (1/2, 1/2, 1/2). It has 100% of its kinetic energy on F. F moves furthest. So the crystal would probably distort at 0 K, unless zero-point motion prevents it. Heat can make such a structure stable, which harmonic phonons can't show.", "The sums over the modes don't count as values, since they need every mode to be real. With every imaginary mode, which is 0.2% of all, taken as a real one of the same size, the sums over the zone give a mean frequency of 247 cm⁻¹, a zero-point energy of 45.9 meV per atom, and at 298 K an entropy of 31.3 and a heat capacity of 21.4 J/(K·mol of atoms). The lowest gap in the spectrum runs from 303 to 449 cm⁻¹.", "The forces are those of its calculated antiferromagnetic order at 0 K.", "The remaining notes are on the crystal's structure and ground state.", "Without a U, the gap in r²SCAN of a compound with moments on an open d shell can be several times too narrow."]}, "run_times": {"this_property": ["Our DFT code, r²SCAN single point, 118 runs (spin-polarised): from 23 s (14 atoms, 288 k-points) to 91 s (28 atoms, 144 k-points) on 16 vCPUs (AMD EPYC), summing to 99 min.", "Our DFT code, PBEsol+U single point, 5 runs (14 atoms, spin-polarised): from 6 s (54 k-points) to 25 s (192 k-points) on 4 vCPUs, summing to 70 s.", "Our DFT code, PBEsol+U search for the lowest filling of the orbitals, 2 runs (14 atoms, 12 k-points, spin-polarised, light settings): 5 to 7 s each on 4 vCPUs (Intel Xeon).", "Our DFT code, PBEsol+U relaxation (14 atoms, 84 k-points, spin-polarised, 8 steps): 27 s on 4 vCPUs (Intel Xeon 6975P-C).", "Our DFT code, PBEsol+U single point with band energies, 3 runs (14 atoms, 192 k-points, spin-polarised): from 25 s (bands at 30 k-points) to 2.1 min (bands at 293 k-points) on 4 vCPUs, summing to 3.0 min.", "Our DFT code, PBEsol+U DFPT permittivity and Born charges with their ground state (14 atoms, 140 k-points, 480-point k-mesh for the field's response in a reduced basis, spin-polarised): 5.7 min on 32 vCPUs (AMD EPYC).", "phonopy, phonon spectrum and thermal properties from given force constants (7 atoms): 3 s on 4 vCPUs (AMD EPYC).", "phonopy, phonon density of states from given force constants (7 atoms): 2 s on 4 vCPUs (AMD EPYC).", "phonopy, phonon dispersion from given force constants (7 atoms): 2 s on 4 vCPUs (AMD EPYC).", "Together these used 30 vCPU-hours."]}}